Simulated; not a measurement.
{"formula": "Y5Sb4P", "space_group": "I4/mmm", "property": "electric field gradients and quadrupole couplings", "method": {"name": "r²SCAN+rVV10", "program": "dft", "known_error": "In our tests on 74 crystals, 83 quadrupole couplings of various elements lay typically 10% from the measured ones, and within 25% four times in five, though small ones can be far off."}, "notes": ["The gradients are for atoms at rest. Vzz is the tensor's principal value of largest size. A coupling is the size of eQVzz/h, for the isotope's tabulated quadrupole moment Q (Stone, IAEA, INDC(NDS)-0833, 2021). A site's number counts its element's sites in the structure's order.", "Spin–orbit coupling is left out, which can move the gradients at and beside Sb. In our tests it moved some heavy elements' by next to nothing, and Bi's in Bi₂Se₃ by over half."], "caution": "Some of these results are doubtful; see the notes after them.", "structure": {"cell": {"a": 4.31, "c": 30.385}, "sites": [["Y", "2a", 0, 0, 0], ["Y", "4e", 0, 0, 0.2004], ["Y", "4e", 0, 0, 0.407], ["Sb", "4e", 0, 0, 0.0991], ["Sb", "4e", 0, 0, 0.3025], ["P", "2b", 0, 0, 0.5]], "relaxed_in": "r²SCAN+rVV10", "starting_structure": "a calculated one from the Alexandria database"}, "values": {"sites": {"Y1": {"Vzz_1e21_V_per_m2": -4.52, "asymmetry": 0.0}, "Y2": {"Vzz_1e21_V_per_m2": 1.53, "asymmetry": 0.0}, "Y3": {"Vzz_1e21_V_per_m2": -0.39, "asymmetry": 0.0}, "Sb1": {"Vzz_1e21_V_per_m2": -1.25, "asymmetry": 0.0, "Vzz_axis": "along c (towards a neighbouring Y)", "isotope": "121Sb", "quadrupole_coupling_size_MHz": 16.4, "highest_NQR_line_MHz": 4.93}, "Sb2": {"Vzz_1e21_V_per_m2": 3.02, "asymmetry": 0.0, "Vzz_axis": "along c (towards a neighbouring Y)", "isotope": "121Sb", "quadrupole_coupling_size_MHz": 39.7, "highest_NQR_line_MHz": 11.9}, "P": {"Vzz_1e21_V_per_m2": -2.35, "asymmetry": 0.0}}}, "ground_state": {"method": "r²SCAN+rVV10", "program": "dft", "energy_above_hull_meV_per_atom": 45, "magnetic_order": "none"}, "notes_on_the_results": {"notes": ["By Löwdin's projections, Sb1's p orbital along the axis of Vzz holds 1.34 electrons, and the two across it 1.33 each on average; Sb2's p orbital along the axis of Vzz holds 1.33 electrons, and the two across it 1.33 each on average. These counts move charge from anions to cations, so they compare only between sites with like neighbours, and to about 0.03 electron. In our tests an imbalance of under 0.2 electron followed the gradient poorly.", "At Y1, Y2, Y3 and P, a coarser mesh of k-points may change the gradient by up to a quarter, or by 0.04 × 10²¹ V/m² where it is small."]}, "run_times": {"this_property": ["r²SCAN+rVV10 single point with electric field gradients, 2 runs (10 atoms): 8 s (675 k-points) and 17 s (1,600 k-points) on 16 vCPUs (AMD EPYC).", "r²SCAN+rVV10 single point (10 atoms, 324 k-points): 26 s on 4 vCPUs (AMD EPYC).", "Together these used 8.4 vCPU-minutes."]}}